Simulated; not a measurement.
{"formula": "LiCd2InSe4", "space_group": "Cm", "property": "effective masses", "method": {"name": "r²SCAN+rVV10 without spin–orbit coupling or phonons, as the bare bands' conductivity masses, averaged over each edge's carriers at 300 K", "program": "The DFT code and BoltzTraP2 26.3.1", "known_error": "In our tests against HSE06 with spin–orbit coupling, r²SCAN's mean masses were 8% off for the electrons of 12 semiconductors and 13% off for the holes of nine, which were mostly too light."}, "notes": ["A carrier's mass is the harmonic mean over directions.", "The distance to the next band is the least at one k-point, among the states within 0.1 eV of the edge.", "Spin–orbit coupling on its heavy atoms can change the masses markedly.", "The remaining notes are on the crystal's structure and ground state.", "The gap in r²SCAN+rVV10 is typically 20 to 30% too narrow, by our tests."], "values": {"electron_mass_mₑ": 0.17, "electron_masses_by_direction_mₑ": {"along b": 0.16, "at 23° from the normal to the ab plane": 0.17, "at 4° from [10−1]": 0.19}, "electron_density_of_states_mass_mₑ": 0.16, "effective_density_of_conduction_states_at_300_K_per_cm3": 1.7e+18, "conduction_bottom_at": "Γ", "distance_to_the_next_conduction_band_eV": 1.08, "hole_mass_mₑ": 0.97, "hole_masses_by_direction_mₑ": {"along b": 0.51, "at 4° from c": 1.5, "at 4° from the normal to the bc plane": 2.2}, "hole_density_of_states_mass_mₑ": 1.2, "effective_density_of_valence_states_at_300_K_per_cm3": 3.3e+19, "valence_top_at": "Γ", "distance_to_the_next_valence_band_eV": 0.02}, "structure": {"cell": {"a": 15.678, "b": 4.241, "c": 7.392, "beta": 117.95}, "sites": [["Li", "2a", 0, 0, 0], ["Cd", "2a", 0.2463, 0, 0.8887], ["Cd", "2a", 0.7476, 0, 0.4203], ["In", "2a", 0.4993, 0, 0.4689], ["Se", "2a", 0.0534, 0, 0.7123], ["Se", "2a", 0.3109, 0, 0.2962], ["Se", "2a", 0.5594, 0, 0.2035], ["Se", "2a", 0.8195, 0, 0.8141]], "relaxed_in": "r²SCAN+rVV10", "starting_structure": "a calculated one, made by putting other elements into a structure from the Materials Project or the Crystallography Open Database and relaxing it with the learned potential PET-OMat"}, "ground_state": {"method": "r²SCAN+rVV10", "program": "dft", "energy_above_hull_meV_per_atom": 17, "magnetic_order": "none"}, "run_times": {"this_property": ["r²SCAN+rVV10 single point with band energies (8 atoms, 48 k-points, bands at 72 k-points): 28 s on 4 vCPUs (Intel Xeon).", "r²SCAN+rVV10 single point with band energies, 5 runs (8 atoms, 48 k-points): from 13 s (bands at 90 k-points) to 22 s (bands at 208 k-points) on 16 vCPUs, summing to 90 s.", "BoltzTraP2, band interpolation and Boltzmann transport (8 atoms, 4 bands, 598 irreducible k-points): 21 s on 4 vCPUs (Intel Xeon).", "Together these used 27 vCPU-minutes."]}}